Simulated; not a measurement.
{"formula": "Zn2Mo3O8", "space_group": "P6_3mc", "property": "the band gap in LAK, TASK, mTASK or HLE17, semilocal stand-ins for a hybrid", "method": {"name": "a meta-GGA made for gaps, starting from the crystal as relaxed in r²SCAN+U (U = 2.7 eV on Mo)", "program": "VASP 6.6.1", "settings": {"functional": "TASK"}, "run_in": "TASK", "in_general": "Each meta-GGA is self-consistent on the ground state's structure and magnetic order, without spin–orbit coupling. Against measured gaps, our mean signed errors for s–p semiconductors and for insulators over 4.5 eV were: TASK +0.1 and −0.5 eV, mTASK +0.4 and +0.5, LAK −0.2 and −2.4, HLE17 −0.3 and −1.7, and r²SCAN −0.6 and −2.5. All were low for oxides with empty d shells, and TASK averaged −0.7 in oxides and fluorides. VASP gives the levels, and our own scripts find the band edges. Any check in GPAW calls Libxc through a wrapper of our own for LAK and HLE17, and makes some of its PAW files afresh."}, "values": {"band_gap_in_TASK_in_eV": 2.08, "excess_of_the_least_direct_gap_over_the_band_gap_in_TASK_in_eV": 0}, "structure": {"cell": {"a": 5.773, "c": 9.91}, "sites": [["Zn", "2b", "1/3", "2/3", 0], ["Zn", "2b", "1/3", "2/3", 0.4318], ["Mo", "6c", 0.1454, 0.8546, 0.6982], ["O", "2a", 0, 0, 0.0554], ["O", "2b", "1/3", "2/3", 0.8039], ["O", "6c", 0.1669, 0.8331, 0.3146], ["O", "6c", 0.4882, 0.5118, 0.5831]], "relaxed_in": "r²SCAN+U (U = 2.7 eV on Mo)", "starting_structure": "a measured one from the Crystallography Open Database"}, "notes_on_the_results": {"notes": ["Band gap in TASK, by VASP, on the structure that r²SCAN+U gave: 2.08 eV, direct, at M.", "Band gap in r²SCAN+U itself, by our DFT code in the ground state: 2.40 eV, direct, at M."]}, "run_times": {"this_calculation": ["VASP, TASK ground state and band-edge search (26 atoms, 48 k-points): 13 min on 16 vCPUs (AMD EPYC)."]}}